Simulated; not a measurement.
{"material": "amorphous SiO₂/largely crystalline HfO₂ with an oxide layer of 50% B and 50% Ca, at 10.9×10¹⁴ cations/cm²", "family": "thinner and thicker dipole layers between amorphous silica and largely crystalline hafnia", "design": {"dopant": "B", "codopant": "Ca", "share": 50, "cations": 12}, "added_cations_1e14_per_cm2": {"B": 5.44, "Ca": 5.44}, "method": "Learned potentials made this structure. NEP89 quenched the two films, and PET-MAD relaxed them, and then, with every mass set to 25 u, melted the middle of the stack at 5000 K, held it at 3200 K for 4.5 ps, cooled it to 1400 K in 9 ps and then to 100 K, and relaxed it. r²SCAN at 500 eV (PAW, Γ point, dipole correction) then relaxed it for up to 12 steps, towards 0.12 eV/Å. Atoms tagged 0 stayed where the potentials put them, and those tagged 2 moved as one body. The undoped stacks' and crystalline oxides' values were calculated beforehand in the DFT code, with the same PAW files. A threshold shift is the vacuum step of a blank, which is the same stack with a layer of HfO₂, less this stack's. The blank's layer has as many cations as this one. What HSE06 adds to the blank is taken from a blank with eight. No cell was tested for whether bonds still join the silica to the hafnia.", "check_against_measurements": "At this dose the method failed its check. With La, Al and Y, mean shifts from the blank were 0.37 V off, where predicting no shift gives 0.29, though the three came out in the measured order. From the stack with no layer, which wasn't the check's zero, they were 0.20 V off. The measured values were interpolated or scaled from other doses, and the other elements and quantities are unchecked at this one. No measured shift was compared for B. No measured shift was compared for Ca.", "limits": "There is no silicon channel, gate metal or fixed charge, and the layer was put at the interface by hand. The potentials have no explicit long-range electrostatics. PET-MAD's energies favour large dipoles more than r²SCAN's do, so it probably exaggerates differences between layers. The slab's free faces can set its gap. The melt's height is fixed by an assumed volume for each oxide, which the added thickness mostly repeats.", "note": "This is one small glass. Its step scatters from glass to glass by 0.6 to 1.2 V, depending on the layer, so only the mean of many is a prediction. A state's shares are as the DFT code divides it among the atoms, and another division would give other shares.", "zero_of_the_shifts": "The blank only adds HfO₂ to HfO₂, which should shift nothing, yet its vacuum step lies 0.41 ± 0.05 V from that of the stack with no layer, for an unknown cause. So the zero of these shifts is unsure by about that much, and those from the blank were mostly more negative than the measured ones.", "threshold_shift_of_all_cells_V": {"mean": -0.853, "standard_error": 0.074, "cells": 128, "mean_from_the_stack_with_no_layer": -0.443}, "r2SCAN": {"vacuum_step_hafnia_less_silica_eV": -0.347, "slab_gap_eV": 4.403, "highest_filled_state_shares": {"O": 0.94, "Si": 0.0, "Hf": 0.01, "Ca": 0.04, "B": 0.02}, "lowest_empty_state_shares": {"O": 0.41, "Si": 0.01, "Hf": 0.58, "Ca": 0.01, "B": 0.0}, "threshold_shift_V": -1.74, "largest_force_left_eV_per_angstrom": 0.113, "dopants": {"B": {"effective_coordination_number": 2.96, "oxygen_bond_angstrom": 1.377, "share_of_its_oxygens_on_Si": 0.11, "share_of_its_oxygens_on_Hf": 0.67}, "Ca": {"effective_coordination_number": 5.12, "oxygen_bond_angstrom": 2.345, "share_of_its_oxygens_on_Si": 0.44, "share_of_its_oxygens_on_Hf": 0.59}}, "Si_O_Si_bridges": 43, "oxygens_on_one_Si": 11, "O_O_bonds": 0}, "structure_from_the_learned_potentials": {"cell_angstrom": [10.5, 10.5, 30.0], "elements": "O O Si O Si O O O O O Si Si O O O O O O O Si O O Si O O O O O Si O O O O Si O Si O Si O O Si O O O Si O O O Si O Si Si Si Si Si O O O O O O O O O Si Si Si Si O Si O Si O O O Hf O O O O O O O Hf Hf O O O O O Hf Hf O O O O O O Hf Hf O O Hf O Hf O O Hf Hf O Hf Hf O O Hf O Hf O O Hf O O O O O O Hf O Hf O O Hf O O O Hf O Hf Hf O O Hf Hf O O Ca Ca O O O O Ca O Ca B O Ca B O O O O B B O B Ca O O B O", "tags": "111011001000011111000100110010101011101010011011010000000011000001111111212212121112222111212211112111111221122112221222212122221122111211222112111111111111111111111111111", "positions_angstrom": [[2.64, 3.37, 12.243], [10.252, 4.716, 9.76], [2.363, 0.437, 9.659], [2.556, 7.418, 8.905], [9.218, 2.162, 12.738], [5.896, 3.225, 12.549], [2.048, 0.667, 8.078], [3.734, 3.728, 6.144], [1.61, 9.537, 10.093], [0.396, 8.59, 7.86], [4.088, 7.032, 8.554], [5.14, 9.681, 7.025], [4.251, 5.845, 7.467], [0.325, 2.444, 12.625], [3.892, 0.262, 10.179], [6.978, 4.149, 10.18], [0.392, 7.307, 10.315], [1.169, 5.287, 11.887], [7.866, 5.01, 7.755], [4.957, 4.532, 6.829], [5.914, 10.472, 8.227], [8.274, 10.494, 9.446], [1.022, 4.642, 8.718], [4.654, 8.32, 7.765], [6.274, 1.481, 10.331], [6.183, 9.359, 10.464], [7.579, 8.41, 8.056], [7.849, 2.363, 8.495], [7.454, 6.742, 19.76], [9.134, 9.117, 5.983], [6.525, 1.809, 14.623], [1.551, 3.405, 7.806], [4.317, 4.161, 10.673], [1.189, 8.236, 9.208], [5.352, 0.563, 12.458], [10.384, 5.822, 11.008], [4.57, 8.147, 12.536], [7.139, 3.821, 8.575], [3.351, 6.137, 11.831], [9.204, 5.132, 5.612], [2.773, 4.715, 11.227], [6.347, 9.361, 5.95], [3.873, 10.435, 6.352], [2.287, 4.9, 9.664], [5.372, 0.246, 10.87], [7.524, 7.031, 5.869], [5.965, 5.762, 11.986], [8.658, 3.501, 13.504], [2.306, 0.413, 6.494], [1.674, 1.605, 10.523], [7.704, 5.474, 6.207], [7.001, 9.549, 9.05], [0.225, 5.644, 6.0], [2.143, 3.384, 6.264], [7.676, 8.526, 6.43], [5.615, 3.677, 8.045], [6.231, 4.824, 5.8], [2.024, 1.841, 5.761], [4.909, 6.955, 9.948], [8.705, 1.909, 11.212], [0.423, 7.21, 5.544], [0.58, 5.734, 7.594], [1.295, 9.807, 5.828], [1.266, 4.502, 5.435], [0.193, 8.676, 6.268], [4.791, 6.865, 11.598], [5.776, 4.248, 11.276], [7.844, 1.5, 9.9], [9.203, 5.967, 12.034], [5.491, 1.91, 13.406], [3.536, 10.044, 14.659], [1.784, 2.024, 12.089], [9.195, 6.873, 22.73], [5.975, 2.487, 19.935], [7.445, 9.626, 24.504], [5.698, 8.337, 24.124], [5.701, 0.108, 18.806], [2.199, 4.353, 22.54], [3.92, 8.421, 19.862], [3.949, 1.943, 24.563], [8.994, 10.31, 18.769], [5.996, 6.6, 19.064], [4.038, 5.654, 20.792], [9.201, 3.094, 24.128], [0.446, 0.509, 23.03], [5.703, 4.345, 22.543], [0.451, 1.943, 24.557], [0.585, 8.23, 13.887], [7.815, 4.298, 16.176], [7.439, 0.196, 20.857], [9.196, 8.338, 24.122], [9.419, 9.364, 20.479], [3.942, 9.627, 24.498], [7.446, 7.185, 24.551], [4.086, 0.237, 20.977], [3.567, 3.245, 20.136], [8.855, 2.584, 20.076], [0.404, 0.176, 20.966], [7.447, 5.754, 23.024], [0.629, 2.947, 17.488], [3.843, 7.758, 16.844], [0.777, 3.558, 19.458], [5.68, 9.429, 20.443], [2.495, 0.447, 18.95], [2.12, 9.645, 20.337], [3.944, 7.187, 24.55], [3.947, 4.382, 24.496], [2.144, 4.758, 20.346], [4.123, 1.524, 19.342], [0.442, 9.628, 24.495], [3.945, 5.756, 23.024], [3.961, 6.833, 18.528], [7.389, 5.484, 20.857], [7.451, 1.941, 24.565], [3.947, 0.509, 23.036], [0.448, 4.384, 24.491], [5.542, 4.428, 20.002], [5.701, 9.596, 22.545], [2.198, 6.875, 22.726], [5.701, 3.091, 24.131], [2.2, 1.623, 22.742], [10.149, 9.279, 16.947], [5.696, 6.869, 22.734], [0.568, 8.465, 19.765], [2.194, 9.599, 22.54], [9.199, 4.348, 22.541], [2.2, 3.095, 24.126], [5.7, 1.62, 22.749], [4.244, 8.102, 14.903], [2.469, 3.658, 17.135], [9.198, 1.624, 22.744], [7.448, 0.506, 23.037], [0.367, 5.554, 20.956], [9.556, 4.366, 17.85], [6.116, 9.086, 15.456], [2.196, 8.339, 24.119], [4.448, 4.703, 18.118], [7.574, 1.464, 19.177], [0.446, 5.758, 23.018], [7.451, 4.382, 24.499], [9.191, 9.598, 22.544], [9.374, 4.453, 20.007], [8.342, 2.473, 15.419], [0.447, 7.188, 24.546], [0.551, 6.391, 15.477], [2.095, 8.109, 12.278], [7.661, 5.735, 13.655], [4.423, 2.381, 17.483], [0.104, 1.062, 17.586], [8.041, 7.72, 14.798], [7.671, 1.569, 17.109], [0.218, 7.111, 17.731], [5.846, 6.862, 14.779], [9.468, 9.38, 14.774], [1.188, 7.262, 14.652], [4.042, 1.823, 14.184], [5.579, 0.612, 16.349], [9.974, 10.362, 17.712], [8.897, 6.57, 19.099], [7.376, 4.308, 18.605], [2.334, 0.727, 12.94], [9.008, 1.013, 13.869], [3.774, 3.608, 17.529], [3.307, 0.657, 13.945], [2.133, 6.152, 18.852], [6.745, 7.911, 15.06], [0.374, 4.562, 14.003], [10.314, 3.013, 15.662], [2.564, 7.131, 14.38], [8.165, 4.362, 17.493], [7.446, 8.216, 20.463]]}, "structure_after_r2SCAN": {"cell_angstrom": [10.5, 10.5, 30.0], "elements": "O O Si O Si O O O O O Si Si O O O O O O O Si O O Si O O O O O Si O O O O Si O Si O Si O O Si O O O Si O O O Si O Si Si Si Si Si O O O O O O O O O Si Si Si Si O Si O Si O O O Hf O O O O O O O Hf Hf O O O O O Hf Hf O O O O O O Hf Hf O O Hf O Hf O O Hf Hf O Hf Hf O O Hf O Hf O O Hf O O O O O O Hf O Hf O O Hf O O O Hf O Hf Hf O O Hf Hf O O Ca Ca O O O O Ca O Ca B O Ca B O O O O B B O B Ca O O B O", "tags": "111011001000011111000100110010101011101010011011010000000011000001111111212212121112222111212211112111111221122112221222212122221122111211222112111111111111111111111111111", "positions_angstrom": [[2.72, 3.402, 12.151], [10.267, 4.711, 9.768], [2.371, 0.441, 9.647], [2.556, 7.418, 8.905], [9.265, 2.207, 12.603], [5.864, 3.276, 12.489], [2.048, 0.667, 8.078], [3.734, 3.728, 6.144], [1.613, 9.545, 10.083], [0.396, 8.59, 7.86], [4.088, 7.032, 8.554], [5.14, 9.681, 7.025], [4.251, 5.845, 7.467], [0.352, 2.567, 12.508], [3.904, 0.247, 10.136], [7.013, 4.175, 10.165], [0.371, 7.32, 10.292], [1.241, 5.327, 11.824], [7.866, 5.01, 7.755], [4.957, 4.532, 6.829], [5.914, 10.472, 8.227], [8.29, 10.475, 9.413], [1.022, 4.642, 8.718], [4.654, 8.32, 7.765], [6.31, 1.469, 10.32], [6.198, 9.362, 10.464], [7.579, 8.41, 8.056], [7.849, 2.363, 8.495], [7.505, 6.777, 19.439], [9.134, 9.117, 5.983], [6.572, 1.807, 14.471], [1.551, 3.405, 7.806], [4.36, 4.246, 10.586], [1.189, 8.236, 9.208], [5.299, 0.596, 12.408], [10.418, 5.835, 10.999], [4.611, 8.214, 12.45], [7.139, 3.821, 8.575], [3.402, 6.184, 11.793], [9.204, 5.132, 5.612], [2.818, 4.768, 11.175], [6.347, 9.361, 5.95], [3.873, 10.435, 6.352], [2.312, 4.928, 9.614], [5.377, 0.248, 10.838], [7.524, 7.031, 5.869], [6.013, 5.809, 11.942], [8.618, 3.51, 13.325], [2.306, 0.413, 6.494], [1.695, 1.627, 10.482], [7.704, 5.474, 6.207], [7.001, 9.549, 9.05], [0.225, 5.644, 6.0], [2.143, 3.384, 6.264], [7.676, 8.526, 6.43], [5.615, 3.677, 8.045], [6.231, 4.824, 5.8], [2.024, 1.841, 5.761], [4.955, 6.978, 9.911], [8.794, 1.91, 11.089], [0.423, 7.21, 5.544], [0.58, 5.734, 7.594], [1.295, 9.807, 5.828], [1.266, 4.502, 5.435], [0.193, 8.676, 6.268], [4.84, 6.906, 11.554], [5.798, 4.305, 11.233], [7.868, 1.478, 9.858], [9.288, 5.935, 12.087], [5.479, 1.952, 13.327], [3.551, 10.117, 14.592], [1.81, 2.096, 12.033], [9.249, 6.891, 22.409], [6.021, 2.509, 19.642], [7.499, 9.644, 24.183], [5.752, 8.355, 23.803], [5.742, 0.127, 18.516], [2.254, 4.371, 22.219], [3.954, 8.442, 19.612], [4.003, 1.961, 24.242], [9.045, 10.327, 18.48], [6.051, 6.67, 18.746], [4.088, 5.69, 20.454], [9.256, 3.113, 23.807], [0.501, 0.527, 22.708], [5.757, 4.363, 22.222], [0.505, 1.961, 24.236], [0.578, 8.272, 13.656], [7.847, 4.349, 15.893], [7.486, 0.205, 20.564], [9.25, 8.356, 23.801], [9.484, 9.367, 20.174], [3.996, 9.646, 24.177], [7.5, 7.204, 24.23], [4.131, 0.262, 20.661], [3.618, 3.261, 19.85], [8.871, 2.634, 19.807], [0.456, 0.197, 20.642], [7.501, 5.772, 22.703], [0.685, 2.975, 17.211], [3.862, 7.859, 16.687], [0.811, 3.565, 19.179], [5.725, 9.432, 20.139], [2.536, 0.485, 18.631], [2.178, 9.685, 20.027], [3.998, 7.206, 24.229], [4.001, 4.401, 24.175], [2.188, 4.758, 20.046], [4.167, 1.552, 19.05], [0.497, 9.647, 24.174], [4.0, 5.774, 22.703], [3.996, 6.835, 18.315], [7.436, 5.527, 20.544], [7.505, 1.959, 24.244], [4.002, 0.527, 22.715], [0.503, 4.402, 24.17], [5.612, 4.44, 19.706], [5.755, 9.614, 22.224], [2.252, 6.894, 22.405], [5.756, 3.11, 23.81], [2.254, 1.642, 22.421], [10.222, 9.312, 16.67], [5.751, 6.888, 22.413], [0.633, 8.49, 19.46], [2.249, 9.617, 22.219], [9.253, 4.366, 22.22], [2.254, 3.113, 23.805], [5.754, 1.638, 22.428], [4.268, 8.176, 14.774], [2.517, 3.694, 16.831], [9.252, 1.642, 22.423], [7.503, 0.525, 22.716], [0.422, 5.59, 20.642], [9.569, 4.345, 17.579], [6.17, 9.136, 15.254], [2.25, 8.358, 23.798], [4.492, 4.731, 17.831], [7.624, 1.471, 18.933], [0.5, 5.776, 22.697], [7.506, 4.4, 24.178], [9.245, 9.617, 22.222], [9.426, 4.488, 19.742], [8.393, 2.479, 15.232], [0.502, 7.206, 24.225], [0.557, 6.47, 15.282], [2.165, 8.204, 12.165], [7.634, 5.693, 13.677], [4.465, 2.414, 17.201], [0.109, 1.11, 17.276], [8.063, 7.707, 14.668], [7.72, 1.592, 16.887], [0.289, 7.165, 17.484], [5.847, 6.895, 14.666], [9.453, 9.396, 14.552], [1.188, 7.347, 14.464], [4.051, 1.897, 14.134], [5.602, 0.622, 16.165], [10.014, 10.396, 17.425], [8.952, 6.583, 18.792], [7.377, 4.37, 18.308], [2.316, 0.811, 12.917], [9.072, 1.04, 13.709], [3.822, 3.641, 17.238], [3.304, 0.738, 13.903], [2.165, 6.151, 18.558], [6.768, 7.936, 14.907], [0.299, 4.685, 13.848], [10.355, 3.074, 15.406], [2.57, 7.261, 14.248], [8.189, 4.403, 17.221], [7.51, 8.244, 20.151]]}, "run_times": ["melt and quench of 2 cells with the learned potential PET-MAD, 64 runs (171 atoms): 2,069 to 6,524 s each on 4 vCPUs (AMD EPYC, Intel Xeon).", "r²SCAN relaxation, 128 runs (171 atoms): 123 to 849 s each on 16 vCPUs (AMD EPYC, Intel Xeon).", "HSE06 single point, 4 runs (171 atoms): 473 to 707 s each on 16 vCPUs (AMD EPYC)."]}